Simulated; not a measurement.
{"formula": "Sr2Au6ZnSn", "space_group": "C2/m", "property": "orbital make-up of the electronic states", "method": {"name": "r²SCAN, with Löwdin's projections of the states", "program": "our DFT code", "known_error": "In our tests on 61 crystals, our DFT code and VASP agreed within 0.05 eV on a centre and 1 point on a share nine times in ten, but another choice of orbitals often changes a share by 10 to 60% of itself, and typically moves a centre by 0.1 eV, or by 0.3 for an early metal's d and 0.7 for a metal's p."}, "notes": ["Our DFT code projects the states on free atoms' orbitals, made orthogonal by Löwdin's method, and our own script averages over energy, so counts and shares are approximate.", "A shell's centre is the mean energy of the middle 80% of its filled states, over all its element's atoms, and its marks are the means around their 10% and 90% points. Its count includes its share of the bonds, so a formally empty shell has one too.", "In our tests against measurement (in arXiv:1505.05245 and arXiv:2007.11150), r²SCAN put the d states of Zn and Cd 1.6 to 3.2 eV too high.", "Energies are from the Fermi level, and states are counted down to −12 eV, or −17 for Zn 3d, Sn 5s and Sn 5p. A shell may have gaps between its marks, so its centre is a mean and needn't be a level. Weight in a distant band can pull a mark far out, and the centre too.", "Densities of states are of both spins, and are converged to about 5%, except beside narrow peaks and in dips. Those at the Fermi level are averaged over about 0.1 eV, so beside a steep edge they take in its tail.", "The empty d shell of Sr is projected on for the shares, and not for the counts.", "The d shell of Sr is wide enough to take in part of the neighbours' states, so its weight at the Fermi level can be too high.", "These states are calculated without spin–orbit coupling, which would split Au 5d and Sn 5p."], "caution": "Some of these results are doubtful; see the notes after them.", "values": {"filled_shells": {"Au 5d": {"electrons_per_atom": 9.8, "centre_eV": -4.63, "lower_mark_eV": -6.1, "upper_mark_eV": -3.3}, "Zn 3d": {"electrons_per_atom": 10.0, "centre_eV": -7.58, "lower_mark_eV": -8.0, "upper_mark_eV": -6.5}, "Sn 5s": {"electrons_per_atom": 1.7, "centre_eV": -7.54, "lower_mark_eV": -9.6, "upper_mark_eV": -1.5}, "Sn 5p": {"electrons_per_atom": 3.3, "centre_eV": -3.12, "lower_mark_eV": -6.6, "upper_mark_eV": -0.4}}, "states_at_the_fermi_level_per_eV_per_atom": 0.3, "mean_states_per_eV_per_atom_in_ranges_from_the_fermi_level": {"−1.5 to 0 eV": 0.33, "−0.3 to 0 eV": 0.31, "0 to 0.3 eV": 0.3, "0 to 1.5 eV": 0.41}, "shares_at_the_fermi_level_percent": {"Sr 4d": 23, "Sn 5p": 17, "Au 5d": 12, "Sn 5s": 2, "the rest": 47}, "states_at_the_fermi_level_per_eV_per_atom_of_its_element": {"Sr 4d": 0.34, "Au 5d": 0.057, "Zn 3d": 0.007, "Sn 5s": 0.047, "Sn 5p": 0.5}}, "structure": {"cell": {"a": 13.153, "b": 5.588, "c": 9.101, "beta": 134.01}, "sites": [["Sr", "4i", 0.249, 0, 0.789], ["Au", "4i", 0.2437, 0, 0.3903], ["Au", "8j", 0.0024, 0.2491, 0.7638], ["Zn", "2a", 0, 0, 0], ["Sn", "2d", 0, 0.5, 0.5]], "relaxed_in": "r²SCAN", "starting_structure": "a calculated one from the Alexandria database"}, "ground_state": {"method": "r²SCAN", "program": "our DFT code", "energy_above_hull_meV_per_atom": 87, "magnetic_order": "none"}, "notes_on_the_results": {"notes": ["Within 1.5 eV of the Fermi level the density of states, per eV and atom and averaged over about 0.1 eV, is highest (0.49) at +1.30 eV. Within 1.5 eV of the Fermi level it is lowest (0.23) at the lower end of that range.", "The rest of the states lies in shells that aren't named, such as most elements' outer s, or in no orbital, as between the atoms. At the Fermi level it is so large that the named shells are a poor description. Most metals' empty p shells aren't projected on, so their neighbours' counts and shares take in part of that weight."]}, "run_times": {"this_property": ["Our DFT code, r²SCAN single point with density of states, 2 runs (10 atoms, 8×8×8 k-mesh, 14×14×14 k-mesh for the density of states): 78 to 92 s each on 16 vCPUs.", "Of these, the runs added for the analysis of the shells (methods run: r²SCAN) used 25 vCPU-minutes.", "Of these, the runs added for the analysis of the Fermi level (methods run: r²SCAN) used 21 vCPU-minutes.", "A calculation may also rest on runs that weren't added for it."]}}